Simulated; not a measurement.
{"film": "amorphous In–Zn oxide (In:Zn = 5:1)", "defect": "one added H", "series": "Added H atoms in amorphous In–Zn oxide (In:Zn = 5:1), from site to site", "method": "Plane-wave PAW DFT in our DFT code, at the one k-point (¼, ¼, ¼) and at the film's own fixed lattice. r²SCAN found the structures, with the middle of a smooth cutoff at 330 eV in the searches and then at 540 eV. HSE06, DD-PBE0 and HISS are single points at those structures, at 510 eV. DD-PBE0 has 1/ε∞ = 0.244 of exact exchange, by the film's calculated ε∞, and HISS is a double range-separated hybrid. An even number of electrons was relaxed without spin, and then tested for a lower magnetic state in r²SCAN, but in the hybrids only at saddles with a narrow gap. \"HSE06, relaxed\" is no single point, but has each structure converged again in HSE06. At each charge DFT relaxed starting structures about the site, and for a full shell that stayed there a learned potential proposed more. The lowest form at the site was taken, which needn't be the lowest in the cell. Where hops were searched, it then settled, step by step, into any lower minimum that it reaches with its electrons kept, either over less than 0.2 eV or, if that minimum is no hop away, by a way no higher than its lowest hop. Values are for the settled form unless they say otherwise. H was searched throughout one sphere, of radius 3.5 Å about an O, so its forms lie at different places. At +1 it's a hydroxyl. At −1 it was searched as H⁻ on metal, and separately as a hydroxyl beside two electrons that metals trap within 4.2 Å of the H, and a level takes the lower of those in each method unless it says otherwise. That second search mostly began by drawing two metals together as the O between them made way. It had no learned potential, hops or settling, so how fast its form arises is unknown, and charge 0 wasn't started from it. A formation energy has the Fermi level at the conduction edge, counts O from ½O₂ and H from ½H₂ at rest, and has Kumagai and Oba's correction for a charge's images. A level (q/q′) is the Fermi level at which those charges tie. Levels are counted from the same method's conduction edge in the perfect cell, with its atoms at rest, so a negative one is in the gap and a positive one in the band. That edge is at Γ, from a 2×2×2 mesh. Electrons that spread over more than a quarter of the atoms are the band's, and give no value. Atoms' shares and charges, lengths and harmonic wavenumbers are r²SCAN's. A free energy adds the ideal gas and three modes for each atom that comes or goes, and no other change in the film's vibrations or edges. To see whether the glass itself had relaxed, each full shell's form was undone, with any missing O put back in the best of up to 25 holes. A form one hop away wasn't, and may include such a gain. It's the end of one of the lowest few hops, and others may end lower. In, Ga and Zn count as bonded to O within 2.65, 2.35 and 2.5 Å, and to H within 2.45, 2.2 and 2.25. A bond to O is broken or made if it passes that by 0.15 Å on both sides. Coordinates are in Å from the O, the vacant site, the H or the middle of two H.", "film's_making": "The film is modelled by 7 cubic, periodic and stoichiometric cells of 174 atoms, with no surface and no hydrogen of their own. A learned potential cooled each from a melt, at 30 K/ps from 1,900 to 700 K, at no pressure. Most compositions were cooled more slowly, but those like this one then tend to crystallise. 1 more of this film's cells was dropped for beginning to crystallise. r²SCAN relaxed the cells to zero pressure, though a cube keeps a shear stress of about 1 GPa, and aged them: it put a vacancy (neutral, and +2) or a proton at each O, or a hydride beside each metal atom, relaxed, undid that and relaxed again, and kept any form that was over 0.04 eV lower with no O–O or metal–metal bond. A wider search can still find lower ones. A sputtered or ALD film isn't made so, and its structure may differ.", "known_errors": "At 34 sites r²SCAN's search was repeated with twice the effort and another seed. Of their 60 forms, 49 kept their energy within 0.05 eV. Seven came out lower, by up to 0.4 eV (about 30% of r²SCAN's gap), and four higher, by up to 0.75. Forms in five compositions were relaxed again in cells eight times as large, in r²SCAN at the lower cutoff and with no new search. Some bare vacancies then gave their electrons to the band, and fell by 0.4 to 1.5 eV (30% of r²SCAN's gap or more), so the small cell can hold forms that a film wouldn't. They were all three neutral ones whose filled level lay within 0.3 eV of the conduction edge, three of 13 from there to 0.7, and seven of nine at +1 within 0.6, but none of 13 deeper forms. With electrons kept at the defect, 39 levels moved by 0.05 eV (root mean square; 4% of that gap), and 81 formation energies by 0.06, but 20 others, in which more than five atoms move over 0.5 Å, by 0.18 (15%). At the same structures, 16 r²SCAN levels differed in VASP by 0.04 eV, and 40 formation energies by 0.07 (root mean squares; 3 and 5% of the gap). From each method's conduction edge, 29 levels lay on average 0.57 eV higher in r²SCAN than in the RPA with G₀W₀'s edge, and 0.40 higher in HSE06 (19 and 14% of G₀W₀'s gap). DD-PBE0's and HISS's differed from the RPA's by 2 and 5% of it (root mean squares), though their gaps are 17% wider. Those tests were made before the hydroxyl was searched at −1. With about twice the starts its energy stayed within 0.05 eV at 17 of 24 sites, fell at six, by up to 0.3 eV (about 25% of r²SCAN's gap), and rose at one, by 0.4. A site then also starts from the whole cell's other minima, which lowered about one in eight, by a median of 0.3 eV and up to 1.2. Others may be missed by as much. In cells eight times as large, 20 forms with two electrons trapped beside one H were relaxed again too. Five of the nine whose filled level lay over r²SCAN's conduction edge or within 0.3 eV of it gave them to the band, but none of 11 deeper ones. With their electrons kept, their levels moved by 0.05 eV (root mean square; 3% of r²SCAN's gap). With the hydroxyl, 13 r²SCAN levels differed in VASP by 0.02 eV (2% of the gap), and 11 lay on average 0.57 eV over the RPA's, HSE06's 0.36 over, DD-PBE0's 0.04 under and HISS's 0.06 over (19, 12, 1 and 2% of G₀W₀'s gap). The correction for images puts its whole charge at the H, which by a model of two point charges lowers its level by about 0.02 eV.", "lab_check": "We found no measured thermodynamic level or formation energy of this defect in an amorphous film, so those and their trends with composition are unchecked. r²SCAN and HSE06 make H a shallow donor in crystalline ZnO, In₂O₃ and β-Ga₂O₃, as H or muonium is observed to be, while DD-PBE0 and HISS put its (+1/−1) level 0.3 eV under β-Ga₂O₃'s conduction edge. In dense amorphous InGaZnO₄ each method makes the lowest H⁺ stabler than the lowest H⁻ up to the conduction edge, in all eight cells, and in HSE06 no neutral atom was stable at any of 58 sites, as measured carriers and muons imply. A hydroxyl beside two trapped electrons, which was searched after that check, is stabler than the cell's lowest H⁺ at the edge in one of them in DD-PBE0 and HISS, and in none in r²SCAN or HSE06. With no bar set, H⁻'s filled level there (at the 50 or so sites where it stood out from the valence band) was on average 27% shallower in HSE06 than a measured state that grows with H but may be OH's, and 3 to 6% deeper in HISS and DD-PBE0. Five of hydrogen's harmonic wavenumbers in crystalline ZnO and In₂O₃ were 5.3% from measured ones in r²SCAN (root mean square, with the stretches' anharmonicity taken out), which just misses our bar of 5%. HSE06's gap of amorphous InGaZnO₄ is 21% under measured ones, and DD-PBE0's and HISS's are 8 to 9% over.", "cell": {"atoms": "In60 Zn12 O102", "side_Å": 13.24, "film's_density_g/cm³": 6.63}, "site": "cell 3, site 164, an O that was chosen at random, apart from its cell's others", "cell's_gap_eV": {"r²SCAN": 0.94, "HSE06": 1.91, "DD-PBE0": 2.54, "HISS": 2.8, "HSE06, relaxed": 2.0}, "calculated_static_permittivity_in_the_correction": 15.4, "charges": [{"charge": "+1", "starting_structures": "60, of which 6 went to another place or bonding", "hydrogen_is": "a hydroxyl", "hydrogen": [{"nearest_O_Å": 0.992, "next_O_Å": 1.75, "between_those_O_Å": 2.7, "nearest_O's_metals": "Zn at 2.04 Å (5 O), In at 2.23 Å (5 O), In at 2.36 Å (6 O)", "Bader_charge_e": 0.6}], "from_the_chosen_site_Å": 1.11, "film's_change": {"furthest_move": "In by 0.24 Å"}, "atoms_within_3.5_Å_xyz": "H 0.00 0.00 0.00; O -0.57 0.35 -0.73; O 1.41 -0.67 0.78; Zn 0.94 0.63 -2.07; O 0.04 2.00 1.67; In -1.29 2.30 0.06; Zn 1.62 -1.89 -0.96; In 2.12 1.27 1.19; In -1.42 -1.54 -1.88; In -1.07 -2.30 1.26; O 1.90 2.06 -0.77; O -0.17 -3.02 -0.51; O -1.88 -0.66 2.38; O -2.68 -1.62 -0.16; O 0.47 -1.48 -2.74; O 2.66 -0.38 -1.78", "H's_wavenumbers_cm⁻¹": [3177, 1114, 994], "formation_energy_eV": {"r²SCAN": -1.63, "HSE06": -1.53, "DD-PBE0": -1.25, "HISS": -1.21, "HSE06, relaxed": -1.47}, "of_which_the_images'_correction_in_r²SCAN_eV": 0.09, "to_add_for_a_free_energy_eV": {"for its H, against 0.05 bar of H₂": {"100 °C": 0.45, "250 °C": 0.57}}}, {"charge": "0", "searched_without": "any start from the hydroxyl beside trapped electrons, which with one electron may be a form too, and the lowest", "starting_structures": "2, of which 2 gave electrons to the conduction band", "no_form": "r²SCAN found none here, and the hybrids weren't tried."}, {"charge": "−1", "searched_as": "H⁻ on metal", "starting_structures": "45, of which 7 went to another place or bonding and 19 gave electrons to the conduction band", "hydrogen_is": "H on metal", "hydrogen": [{"nearest_O_Å": 2.305, "its_metals": "In at 1.79 Å (5 O), In at 2.24 Å (6 O)", "Bader_charge_e": -0.41}], "from_the_chosen_site_Å": 4.03, "film's_change": {"furthest_move": "O by 0.57 Å", "move_over_0.5_Å": "2 O", "bonds_made": "1 Zn–O"}, "atoms_within_3.5_Å_xyz": "H 0.00 0.00 0.00; In -0.50 -1.66 -0.46; In -1.70 1.45 -0.16; O 0.24 1.92 -1.25; O 1.77 -1.73 0.58; O -2.38 -0.55 -0.91; O -1.40 1.29 1.92; O -0.76 -2.13 1.66; In -0.26 -0.31 2.81; In 2.70 0.06 1.24; O 1.38 0.91 2.57; In 2.15 1.38 -2.06; O 0.81 -2.44 -2.14", "H's_wavenumbers_cm⁻¹": [1529, 853, 529], "highest_filled_Kohn–Sham_level_with_over_8%_on_H,_where_near_or_over_the_valence_edge_eV": {"r²SCAN": -0.54, "HSE06": -1.31, "DD-PBE0": -1.94, "HISS": -2.07}, "formation_energy_eV": {"r²SCAN": 1.74, "HSE06": 1.58, "DD-PBE0": 1.3, "HISS": 1.18}, "of_which_the_images'_correction_in_r²SCAN_eV": 0.08, "to_add_for_a_free_energy_eV": {"for its H, against 0.05 bar of H₂": {"100 °C": 0.29}}}, {"charge": "−1", "searched_as": "a hydroxyl beside two trapped electrons", "starting_structures": "96, of which 80 gave electrons to the conduction band, 2 trapped their charge elsewhere in the film and 1 went to another place or bonding", "hydrogen_is": "a hydroxyl", "hydrogen": [{"nearest_O_Å": 1.009, "next_O_Å": 1.53, "between_those_O_Å": 2.52, "nearest_O's_metals": "Zn at 2.17 Å (4 O), In at 2.20 Å (5 O), In at 2.34 Å (3 O)", "Bader_charge_e": 0.61}], "trapped_electrons": {"of_the_highest_filled_level": "In with 3 O has 27% (and gains 0.84 e), In with 5 O has 8% (and gains 0.22 e)", "closest_of_those_metals": "In–In at 2.97 Å, against 3.33 in the perfect film"}, "from_the_chosen_site_Å": 3.29, "film's_change": {"furthest_move": "O by 2.51 Å", "move_over_0.5_Å": "14 O and 3 In", "bonds_broken": "10 In–O and 1 Zn–O", "bonds_made": "9 In–O and 1 Zn–O"}, "atoms_within_3.5_Å_xyz": "H 0.00 0.00 0.00; O 0.22 0.73 -0.66; O -0.44 -0.83 1.20; Zn 1.84 1.04 0.76; In -1.79 1.58 0.16; In -1.00 -2.27 -0.18; In 0.81 -0.32 -2.51; O 2.61 -0.75 0.96; O 0.38 -2.28 -1.75; O -2.51 -1.06 -1.07; In 1.20 -1.89 2.19; O -0.79 3.24 0.81; O 2.35 2.50 -0.43", "H's_wavenumbers_cm⁻¹": [2815, 1133, 1092], "trapped_electrons'_Kohn–Sham_level_eV": {"r²SCAN": -0.15, "HSE06": -0.63, "DD-PBE0": -1.24, "HISS": -1.11}, "formation_energy_eV": {"r²SCAN": 1.73, "HSE06": 1.45, "DD-PBE0": 1.17, "HISS": 1.15}, "of_which_the_images'_correction_in_r²SCAN_eV": 0.06, "relaxed_at_+1,_in_r²SCAN_at_the_lower_cutoff": {"over_the_form_given_at_+1_eV": 1.82, "film's_furthest_atom_from_its_first_place_Å": 2.42}}], "level_(+1/−1)_from_the_conduction_edge_eV": {"r²SCAN": 1.68, "HSE06": 1.49, "DD-PBE0": 1.21, "HISS": 1.18}, "that_level_with_each_form_at_−1_eV": {"searched as H⁻ on metal": {"r²SCAN": 1.69, "HSE06": 1.56, "DD-PBE0": 1.28, "HISS": 1.19}, "searched as a hydroxyl beside two trapped electrons": {"r²SCAN": 1.68, "HSE06": 1.49, "DD-PBE0": 1.21, "HISS": 1.18}}, "stable_charge_at_the_conduction_edge,_before_any_hop": {"r²SCAN": "+1", "HSE06": "+1", "DD-PBE0": "+1", "HISS": "+1"}, "those_methods_agree_on_it": true, "notes": ["In the first form at −1, relaxing in HSE06 led to another structure, with a move of 0.6 Å, so that has no value.", "In the first form at −1, it settled outside the places or the bonding that were searched, and the values are for where it went.", "In the second form at −1, in r²SCAN, the highest filled level lies over the conduction edge or within 0.3 eV of it, so in a larger cell the band may take its electrons.", "In the second form at −1, relaxing in HSE06 led to another structure, with a move of 1.0 Å, so that has no value.", "In the second form at −1, the film doesn't go back once the defect is undone, but in r²SCAN stays 1.50 eV over where it began."], "note_on_the_runs": "A run of rough relaxations has up to four, with the time of all and the steps of the longest.", "run_times": ["rough r²SCAN relaxations of a search, in our DFT code, 29 runs (174 to 175 atoms): 53 to 672 s each on 8 vCPUs (AMD EPYC, Intel Xeon).", "relaxations with a learned potential, and not DFT, 2 runs (175 atoms): 6 s each on one shared H100.", "rough r²SCAN relaxations of a search, in our DFT code, 32 runs (174 to 175 atoms): 102 to 1,913 s each on 4 vCPUs (AMD EPYC, Intel Xeon).", "r²SCAN relaxation and single point, in our DFT code, 5 runs (174 to 175 atoms): 207 to 407 s each on 8 vCPUs (AMD EPYC, Intel Xeon).", "single points in HSE06, DD-PBE0, HISS, with the search for lower states, in our DFT code, 4 runs (174 to 175 atoms): 42 to 57 s each on one H100.", "HSE06 relaxation and single point, in our DFT code, 4 runs (174 to 175 atoms): 23 to 42 s each on one H100.", "r²SCAN force constants by finite differences, in our DFT code, 3 runs (175 atoms): 317 to 444 s each on 8 vCPUs (AMD EPYC, AMD EPYC 9755).", "the molecule H₂ in each method, in our DFT code (2 atoms): 63 s on one H200.", "single points in r²SCAN, HSE06, DD-PBE0, HISS, with the search for lower states, in our DFT code (174 atoms): 148 s on one H100.", "single points in HSE06, with the search for lower states, in our DFT code (174 atoms): 44 s on one H100."]}